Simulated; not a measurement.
{"formula": "TiAsO4", "space_group": "Cm", "property": "band gap", "method": {"name": "HSE06, without phonons or spin–orbit coupling, but for the values that name the coupling", "program": "dft"}, "notes": ["HSE06's band edges were sought on its k-mesh, at points where the ground state's bands lie at or near their edges, and where its own levels pointed to a narrower gap. So a place that symmetry doesn't fix is usually taken from those bands, and is only rough.", "Coordinates of k are in the reciprocal axes of the conventional cell."], "values": {"band_gap_eV": 4.12, "gap_type": "indirect", "valence_top_at": "near k = (0.06, 0.38, 0.46)", "conduction_bottom_at": "near k = (0, 0.25, 0)", "least_direct_gap_eV": 4.18, "least_direct_gap_at": "near k = (0, 0.31, 0.48)", "band_gap_with_spin_orbit_eV": 4.12}, "structure": {"cell": {"a": 8.285, "b": 6.363, "c": 6.348, "beta": 110.56}, "sites": [["Ti", "2a", 0, 0, 0], ["Ti", "2a", 0.4617, 0, 0.175], ["As", "2a", 0.5403, 0, 0.7558], ["As", "2a", 0.9125, 0, 0.4255], ["O", "2a", 0.0339, 0, 0.699], ["O", "2a", 0.2392, 0, 0.1412], ["O", "2a", 0.7039, 0, 0.3878], ["O", "2a", 0.76, 0, 0.8801], ["O", "4b", 0.476, 0.3082, 0.2851], ["O", "4b", 0.4909, 0.1842, 0.9408]], "relaxed_in": "r²SCAN+U (U = 1.4 eV on Ti)", "starting_structure": "a calculated one from the Alexandria database"}, "ground_state": {"method": "r²SCAN+U", "program": "dft", "energy_above_hull_meV_per_atom": 64, "band_gap_eV": 3.18, "magnetic_order": "none"}, "notes_on_the_results": {"notes": ["Spin–orbit coupling doesn't change the gap in r²SCAN on this structure, and so is taken not to change HSE06's."], "on_the_method": {"known_error": "In our tests on 35 oxides of early transition metals to which it gave over 4 eV, HSE06's gap was always wider than the measured one, mostly an edge of absorption, by 1.0 eV on average."}}, "run_times": {"this_property": ["HSE06 single point with band energies (12 atoms, 45 k-points, bands at 8 k-points): 17 s on 16 vCPUs (AMD EPYC).", "r²SCAN single point, 2 runs (12 atoms): 10 s (60 k-points) and 24 s (245 k-points) on 4 vCPUs (AMD EPYC).", "r²SCAN single point with band energies (12 atoms, 60 k-points, bands at 116 k-points): 11 s on 16 vCPUs (AMD EPYC).", "r²SCAN single point with band energies (12 atoms, 60 k-points, bands at 34 k-points): 14 s on 4 vCPUs (AMD EPYC).", "r²SCAN+SOC single point with band energies (12 atoms, 60 k-points, with a search for the band edges over many further k-points): 30 s on 16 vCPUs (AMD EPYC).", "Together these used 19 vCPU-minutes.", "Of these, the runs added for a hybrid functional (methods run: HSE06) used 4.5 vCPU-minutes.", "Of these, the runs added for a study of the band edges with spin–orbit coupling (methods run: r²SCAN, r²SCAN+SOC) used 14 vCPU-minutes.", "A calculation may also rest on runs that weren't added for it."]}}